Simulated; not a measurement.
{"formula": "Cs2SnI6", "space_group": "Fm-3m", "property": "the optical frequencies, with the atoms that move in each", "method": {"name": "lattice dynamics at Γ, starting from the crystal as relaxed in r²SCAN+D3", "program": "our DFT code", "run_in": "r²SCAN+D3", "as_run": ["Our DFT code calculated the vibrations at Γ by perturbation theory in r²SCAN+D3, for the relaxed crystal."], "in_general": "The harmonic frequencies at the zone centre of the primitive cell are calculated in the ground state's own method and magnetic order, for a metal or an insulator. They leave out the longitudinal shift, anharmonicity and the rest of the zone, so they can't show that a crystal is stable. Against 15 or more crystals' measurements, r²SCAN's and HSE06's highest frequency was typically 2 or 3% off, more if soft. Our DFT code gives the force constants, or VASP the forces on displaced atoms, from which our own scripts take them. The scripts impose the crystal's symmetry and the acoustic sum rule, and find the modes."}, "notes": ["Our DFT code calculated the vibrations at Γ by perturbation theory in r²SCAN+D3, for the relaxed crystal."], "caution": "Some of these results are doubtful; see the notes after them.", "structure": {"cell": {"a": 11.679}, "sites": [["Cs", "8c", 0.25, 0.25, 0.25], ["Sn", "4a", 0, 0, 0], ["I", "24e", 0.2463, 0, 0]], "relaxed_in": "r²SCAN+D3", "starting_structure": "a measured one from the Crystallography Open Database"}, "values": {"lowest_optical_vibration_at_Γ_in_cm⁻¹": 13, "highest_vibration_at_Γ_without_the_longitudinal_shift_in_cm⁻¹": 161}, "notes_on_the_results": {"notes": ["Optical vibrations at Γ in cm⁻¹, each with the element that has the largest share of its kinetic energy: 13 (×3, 100% I), 38 (×3, 95% Cs), 43 (×3, 75% Cs), 52 (×3, 100% I), 76 (×3, 95% I), 83 (×3, 84% I), 93 (×2, 100% I), 127 (100% I), 161 (×3, 70% Sn). In a polar crystal these are the transverse frequencies.", "The lowest frequency is too near zero to tell whether the crystal would distort, since for such a vibration a real one under 20 cm⁻¹ can't be told from an imaginary one.", "Each element's frequency in cm⁻¹, if one of its atoms moved in every primitive cell, all in step, with the other atoms held, as a root mean square over sites and directions: Cs 40, Sn 139 and I 75. The root mean square of all the frequencies at Γ, with the three acoustic ones as zero, is 79 cm⁻¹."], "on_the_method": {"caveats": ["The lowest frequency is too near zero to tell whether the crystal would distort, since for such a vibration a real one under 20 cm⁻¹ can't be told from an imaginary one."]}}, "run_times": {"this_calculation": ["Our DFT code, r²SCAN+D3 DFPT Γ-point phonons with their ground state, 2 runs (9 atoms): 47 s (5×5×5 k-mesh) and 85 s (7×7×7 k-mesh) on 16 vCPUs (Intel Xeon)."]}}